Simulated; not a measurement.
{"series": "Selective deposition: each precursor, with no inhibitor, on two surfaces. The first is bare Mo(110), and the second is aminated monoclinic HfO₂(001), with 3.8 bridging NH₂ and 3.8 bridging OH per nm²", "what_changes": "the precursor", "about": "These values are gathered from the members' own records, and the series may have further members that aren't given here. A pair of members is compared in the methods that have both. The methods disagree on it if two put it in opposite orders, each by more than any stated margin, and it's otherwise too close to tell if one is within that margin. Signs are counted likewise. A percentage is null where the mean size is within the margin. Agreement between methods doesn't show that they're right.", "quantities": [{"quantity": "log₁₀ of the precursor's uptake on the first surface over that on the second, at 250 °C", "methods_and_checks": ["Plane-wave PAW DFT, on periodic slabs. Learned potentials quenched any glass and proposed the poses and paths, and r²SCAN+rVV10 refined the lowest, so it gives the structures, bond lengths and charges. The other functionals' energies are single points on those structures, with hybrids only where the slab has a gap. A lower pose or path may exist, and only a few sorts of first reaction were searched. Rates are by transition-state theory, with the precursor at 10 Pa, and some vibrations only estimated. They can't exceed the collisions, so methods that reach that limit agree whatever their barriers. The precursor's uptake is how often an empty site gains it for at least a second. Where the bound molecule stays that long, every collision is assumed to count, less any that a calculated saddle before that state turns back. Otherwise it's the collisions times the chance of its likeliest reaction that leaves its central atom there. It has a range where a product can fall back or carry that atom off, or where the whole molecule, if it ignored its neighbours, would fill most sites but leaves within a second, as the further step that uses that state up takes a second or no time. Where r²SCAN+rVV10 has a by-product leave within that second, its calculated exit is the further step, and gives no range. A method that gives a member such a range has no value for it, so the tallies leave it out, and can overstate the agreement. An H that splits off on a metal is assumed not to return. rev-vdW-DF2 and optB88-vdW are close kin, so their agreement shows little. A star marks what is bound to the surface, and ·H a molecule or ligand that has taken up a hydrogen. This method's transition states missed our check against measurements: r²SCAN+rVV10 put 18 of 19, mostly of small molecules on silicon and metals, lower against the gas than experiments do, and was off by 0.38 eV on average (76% of their mean size, or 3.7 decades in a rate at 250 °C), and rev-vdW-DF2 by 0.30 eV (59%). A second check judged r²SCAN+rVV10's mean errors by pass marks that we fixed beforehand. Its measurements are mostly of small molecules, and its desorptions mostly of weakly bound ones, near 200 K. The 55 free-energy barriers to desorption from metals were 22% off, mostly too high, which passes, but is no better than guessing one value for all (rev-vdW-DF2 was 30% off, mostly too low, and misses). Without Au and Ag r²SCAN+rVV10's error is 32%, which would miss. The 31 on bare oxides and graphite were 18% off, which passes (rev-vdW-DF2 was 29% off, and misses). The 20 prefactors of desorption were 1.5 decades off, mostly too high, which only just passes, but is no better than guessing one value for all. The 16 free-energy barriers to a first reaction on metals were 26% off, mostly too low, which misses (rev-vdW-DF2 was 26% off, mostly too low, and misses). The 14 free-energy barriers to a layer's decomposition on metals were 51% off, mostly too high, which misses, and is no better than guessing one value for all (rev-vdW-DF2 was 50% off, and misses). The worst was four times too high, in a perfect layer that left its fragments no free site, and 3 more layers gave no value. The 10 chances that a precursor reacts at a collision were 4.2 decades off, too high in 8, which misses, and is no better than guessing one value for all (rev-vdW-DF2 was 4.0 decades off, too high in 8, and misses). About half of those references are our estimates from the dose that saturates a face, whereas the calculation is for its best site. The 12 chances that H₂ or CH₄ reacts at a collision with a metal were 1.6 decades off, too high in 12, which passes (rev-vdW-DF2 was 1.0 decades off, too high in 10, and passes). The 43 full layers' densities were 27% off, which misses. On metals the outcome was right for 42 of 43 molecules that react on heating, and 18 of 27 that leave whole, which misses. Another 5 of its slowest cases hadn't ended. No rate was checked for a precursor of Mo, Ru or Hf, on a native oxide, or for any precursor on a layer. Such calculations failed our test of whether they predict a measured selectivity. A kinetic rule, which we fixed beforehand, turned their energies into a call of growth on one surface, on the other, or with no selectivity. It was right for 22 of 50 published cases (44%), where always saying “no selectivity” is right for 25. Of the 25 selective cases it got 6 and had 3 backwards, and it called 9 of the other 25 selective. Where all the functionals agreed it was right for 19 of 38. On 24 further cases it got 11, as does that same guess. This tests the slabs, the energies and that rule together, and says nothing of any one energy's accuracy. The simpler comparisons of rates that are given here weren't tested themselves, and neither they nor the methods' agreement should be read as a forecast of whether or where a film grows. Each surface is one small, ideal patch, which is taken to stay as it is. A rate is that of the most reactive site that was found, however scarce, so a face with few such sites can seem as reactive as one with many. Steps, grain boundaries, dirt, later reactions, the precursor's decomposition in the gas and the growth of nuclei are left out, so a ratio of first steps' rates isn't a film's selectivity."], "members": [{"member": "Mo(CO)₆ [hexacarbonylmolybdenum]", "note": "By r²SCAN+rVV10, on Mo(110) the precursor binds by 5.4 eV and stays, and is assumed to be taken up at every collision, which is an upper limit, as any barrier on its way in is left out. On Mo(110) its bound state already has a bond far longer than in the gas, and so is partly reacted. On nitrided HfO₂ the precursor is taken up by reacting (Mo(CO)₆ → Mo(CO)₅* + CO), at about 10^-7 s⁻¹, or at about 10^-1 s⁻¹ if the product of another path (Mo(CO)₆ → MoC₆O₆*, with new covalent bonds), which can fall back, is used up at once. Its calculated uptake is at least tenfold faster on Mo(110) by all 3 methods. Its binding on Mo(110) has these doubts. The bound molecule has a bond far longer than in the gas (Mo–C, by 22%), so it's only loosely called whole."}, {"member": "MoCl₅ [molybdenum pentachloride]", "note": "By r²SCAN+rVV10, on Mo(110) the precursor binds by 6.8 eV and stays, and is assumed to be taken up at every collision, which is an upper limit, as any barrier on its way in is left out. On nitrided HfO₂ the precursor is taken up by reacting (O–H* + MoCl₅ → O–MoCl₄* + HCl), at about 10^4 s⁻¹. Its calculated uptake is within tenfold on the two by all 3 methods. It's over 1 s⁻¹ on both by all 3 methods. Its binding on Mo(110) has these doubts. The search for poses also met a reacted state (MoCl₅ → MoCl₃* + Cl* + Cl*) at about -7.7 eV in r²SCAN+rVV10, below the bound molecule and every product on the surface that is given. No path to it is given, so the molecule may be held more firmly than these values and rates suggest. Its binding on nitrided HfO₂ has these doubts. The bound molecule has a bond far longer than in the gas (Mo–Cl, by 22%), so it's only loosely called whole. D3's coefficients for Mo switch near these structures, by a step of about 0.11 eV for each such atom, so HSE06-D3(BJ)'s values are less sure.", "r²SCAN+rVV10": 0.0, "rev-vdW-DF2": 0.0, "optB88-vdW": 0.0}, {"member": "MoF₆ [molybdenum hexafluoride]", "note": "By r²SCAN+rVV10, on Mo(110) the precursor binds by 3.4 eV and stays, and is assumed to be taken up at every collision, which is an upper limit, as any barrier on its way in is left out. On nitrided HfO₂ the precursor is taken up by reacting (MoF₆ → MoF₅* + F*), at about 10^4 s⁻¹. Its calculated uptake is within tenfold on the two by all 3 methods. It's over 1 s⁻¹ on both by all 3 methods. Its binding on nitrided HfO₂ has these doubts. One of the face's protons moved to, or well towards, another atom under the bound molecule. The binding includes that, and no barrier to it was searched for. Its reaction on nitrided HfO₂ has these doubts. Its reaction energy is that of a lower form of the product, to which no way was calculated.", "r²SCAN+rVV10": 0.0, "rev-vdW-DF2": 0.3, "optB88-vdW": 0.0}, {"member": "MoO₂Cl₂ [dichlorodioxomolybdenum]", "note": "By r²SCAN+rVV10, on Mo(110) the precursor binds by 5.1 eV and stays, and is assumed to be taken up at every collision, which is an upper limit, as any barrier on its way in is left out. On Mo(110) its bound state already has a bond far longer than in the gas, and so is partly reacted. On nitrided HfO₂ the precursor is taken up by reacting (N–H* + MoO₂Cl₂ → N–MoO₂Cl* + HCl), at about 10^4 s⁻¹. On nitrided HfO₂ part of that reaction's way has no calculated top, so the rate may be too high. Its calculated uptake is within tenfold on the two by all 3 methods. It's over 1 s⁻¹ on both by all 3 methods. Its binding on Mo(110) has these doubts. The bound molecule has a bond far longer than in the gas (Mo–Cl, by 27%), so it's only loosely called whole. The single point of the bound molecule has a force of 0.18 eV/Å, where the run that made its structure had 0.02. That run had no spin, and the single point has moments. Its binding on nitrided HfO₂ has these doubts. D3's coefficients for Mo switch near these structures, by a step of about 0.11 eV for each such atom, so HSE06-D3(BJ)'s values are less sure. Its reaction on nitrided HfO₂ has these doubts. One of its bonds parts where no saddle was located, so its saddle is that of another stage.", "r²SCAN+rVV10": 0.0, "rev-vdW-DF2": 0.9, "optB88-vdW": 0.1}]}, {"quantity": "the precursor's binding energy on the first clean surface less that on the second, in eV, which is negative where the first binds it more strongly", "methods_and_checks": ["Plane-wave PAW DFT, on periodic slabs. Learned potentials quenched any glass and proposed the poses and paths, and r²SCAN+rVV10 refined the lowest, so it gives the structures, bond lengths and charges. The other functionals' energies are single points on those structures, with hybrids only where the slab has a gap. A lower pose or path may exist, and only a few sorts of first reaction were searched. This method's transition states missed our check against measurements: r²SCAN+rVV10 put 18 of 19, mostly of small molecules on silicon and metals, lower against the gas than experiments do, and was off by 0.38 eV on average (76% of their mean size, or 3.7 decades in a rate at 250 °C), and rev-vdW-DF2 by 0.30 eV (59%). A second check judged r²SCAN+rVV10's mean errors by pass marks that we fixed beforehand. Its measurements are mostly of small molecules, and its desorptions mostly of weakly bound ones, near 200 K. The 55 free-energy barriers to desorption from metals were 22% off, mostly too high, which passes, but is no better than guessing one value for all (rev-vdW-DF2 was 30% off, mostly too low, and misses). Without Au and Ag r²SCAN+rVV10's error is 32%, which would miss. The 31 on bare oxides and graphite were 18% off, which passes (rev-vdW-DF2 was 29% off, and misses). The 20 prefactors of desorption were 1.5 decades off, mostly too high, which only just passes, but is no better than guessing one value for all. The 16 free-energy barriers to a first reaction on metals were 26% off, mostly too low, which misses (rev-vdW-DF2 was 26% off, mostly too low, and misses). The 14 free-energy barriers to a layer's decomposition on metals were 51% off, mostly too high, which misses, and is no better than guessing one value for all (rev-vdW-DF2 was 50% off, and misses). The worst was four times too high, in a perfect layer that left its fragments no free site, and 3 more layers gave no value. The 10 chances that a precursor reacts at a collision were 4.2 decades off, too high in 8, which misses, and is no better than guessing one value for all (rev-vdW-DF2 was 4.0 decades off, too high in 8, and misses). About half of those references are our estimates from the dose that saturates a face, whereas the calculation is for its best site. The 12 chances that H₂ or CH₄ reacts at a collision with a metal were 1.6 decades off, too high in 12, which passes (rev-vdW-DF2 was 1.0 decades off, too high in 10, and passes). The 43 full layers' densities were 27% off, which misses. On metals the outcome was right for 42 of 43 molecules that react on heating, and 18 of 27 that leave whole, which misses. Another 5 of its slowest cases hadn't ended. No rate was checked for a precursor of Mo, Ru or Hf, on a native oxide, or for any precursor on a layer. These are calculated steps on ideal slabs, and no forecast of whether or where a film grows, even where the methods agree. A rule that we built on such steps called 22 of 50 published cases of selective deposition rightly (44%), where always saying “no selectivity” gets 25."], "members": [{"member": "Mo(CO)₆ [hexacarbonylmolybdenum]", "note": "Its binding on Mo(110) has these doubts. The bound molecule has a bond far longer than in the gas (Mo–C, by 22%), so it's only loosely called whole.", "r²SCAN+rVV10": -4.71, "rev-vdW-DF2": -4.34, "optB88-vdW": -3.85}, {"member": "MoCl₅ [molybdenum pentachloride]", "note": "Its binding on Mo(110) has these doubts. The search for poses also met a reacted state (MoCl₅ → MoCl₃* + Cl* + Cl*) at about -7.7 eV in r²SCAN+rVV10, below the bound molecule and every product on the surface that is given. No path to it is given, so the molecule may be held more firmly than these values and rates suggest. Its binding on nitrided HfO₂ has these doubts. The bound molecule has a bond far longer than in the gas (Mo–Cl, by 22%), so it's only loosely called whole. D3's coefficients for Mo switch near these structures, by a step of about 0.11 eV for each such atom, so HSE06-D3(BJ)'s values are less sure.", "r²SCAN+rVV10": -4.81, "rev-vdW-DF2": -4.76, "optB88-vdW": -4.48}, {"member": "MoF₆ [molybdenum hexafluoride]", "note": "Its binding on nitrided HfO₂ has these doubts. One of the face's protons moved to, or well towards, another atom under the bound molecule. The binding includes that, and no barrier to it was searched for.", "r²SCAN+rVV10": -1.87, "rev-vdW-DF2": -1.64, "optB88-vdW": -1.63}, {"member": "MoO₂Cl₂ [dichlorodioxomolybdenum]", "note": "Its binding on Mo(110) has these doubts. The bound molecule has a bond far longer than in the gas (Mo–Cl, by 27%), so it's only loosely called whole. The single point of the bound molecule has a force of 0.18 eV/Å, where the run that made its structure had 0.02. That run had no spin, and the single point has moments. Its binding on nitrided HfO₂ has these doubts. D3's coefficients for Mo switch near these structures, by a step of about 0.11 eV for each such atom, so HSE06-D3(BJ)'s values are less sure.", "r²SCAN+rVV10": -3.14, "rev-vdW-DF2": -3.02, "optB88-vdW": -2.83}], "agreement": {"margin": 0.05, "all methods": {"on_each_member's_sign": {"agree": 4, "disagree": 0}, "on_each_pair's_order": {"agree": 6, "disagree": 0}}, "rev-vdW-DF2 against r²SCAN+rVV10": {"on_each_member's_sign": {"agree": 4, "disagree": 0}, "on_each_pair's_order": {"agree": 6, "disagree": 0}, "mean_difference": 0.193, "mean_absolute_difference_as_percent_of_the_mean_size": 5.3, "mean_absolute_difference_in_changes_between_members_as_percent_of_their_mean_size": 10.3}, "optB88-vdW against r²SCAN+rVV10": {"on_each_member's_sign": {"agree": 4, "disagree": 0}, "on_each_pair's_order": {"agree": 6, "disagree": 0}, "mean_difference": 0.435, "mean_absolute_difference_as_percent_of_the_mean_size": 12.0, "mean_absolute_difference_in_changes_between_members_as_percent_of_their_mean_size": 18.1}}}]}